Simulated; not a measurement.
{"formula": "ZrP5", "space_group": "P2_1/m", "property": "Bader charges", "method": {"name": "r²SCAN, with Bader's analysis of the density", "program": "our DFT code", "known_error": "In our tests on over 100 crystals, our DFT code's and VASP's mean charges of an element differed by 0.01 e in the median, and by about 0.3 e at most, in perchlorates, where our DFT code's match a calculation with all the electrons."}, "notes": ["Sites are numbered by element in the order of the structure's list, and are given only where an element's atoms differ by 0.05 e or more.", "A Bader charge is not an oxidation state: in a salt it's usually smaller, and in an alloy it also counts how the atoms share the space.", "Our own script averages the atoms' charges, and gives any maximum of the density on a bond between two like atoms of a non-metal or metalloid to those atoms.", "Electrons between the atoms, as in an electride, count as an atom's unless the density has a maximum there."], "caution": "The crystal's structure or ground state is in some doubt; see the notes after the results.", "structure": {"cell": {"a": 4.757, "b": 9.08, "c": 5.142, "beta": 101.65}, "sites": [["Zr", "2e", 0.0113, 0.25, 0.1618], ["P", "2e", 0.7483, 0.25, 0.617], ["P", "4f", 0.2736, 0.0266, 0.9091], ["P", "4f", 0.3808, 0.0982, 0.5366]], "relaxed_in": "r²SCAN", "starting_structure": "a calculated one from the Alexandria database"}, "values": {"mean_charges_e": {"Zr": 1.79, "P": -0.36}, "charges_of_unlike_sites_e": {"P1": -0.46, "P2": -0.45, "P3": -0.22}, "mean_basin_volumes_Å3": {"Zr": 14.8, "P": 18.8}}, "ground_state": {"method": "r²SCAN", "program": "our DFT code", "energy_above_hull_meV_per_atom": 82, "magnetic_order": "antiferromagnetic"}, "notes_on_the_results": {"notes": ["The remaining notes are on the crystal's structure and ground state.", "Only some starts reach its moments, and DFT often gives such a metal moments that the real one lacks, so this one's may not be real."]}, "run_times": {"this_property": ["Our DFT code, r²SCAN single point with Bader charges (24 atoms, 224 k-points, spin-polarised): 71 s on 16 vCPUs (AMD EPYC)."]}}